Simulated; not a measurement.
{"formula": "VNi3", "space_group": "I4/mmm", "property": "relaxed structure and ground state", "method": {"name": "r²SCAN+rVV10", "program": "dft", "in_general": "The crystal is relaxed with density functional theory in a plane-wave PAW code, using r²SCAN+rVV10, with spin. That is r²SCAN, a meta-GGA functional, with the nonlocal rVV10 term for dispersion forces. DFT starts from a learned potential's guess (PET-MAD or PET-OMat) where that lies near the starting structure, and from the starting structure too where the guess goes far. A few collinear magnetic orders are tried wherever a moment survives, and the relaxation keeps the starting symmetry unless such an order lowers it. All this is at 0 K, for perfectly ordered crystals, without zero-point energy, spin–orbit coupling or a Hubbard U."}, "structure": {"cell": {"a": 3.479, "c": 7.109}, "sites": [["V", "2a", 0, 0, 0], ["Ni", "2b", 0, 0, 0.5], ["Ni", "4d", 0, 0.5, 0.25]], "relaxed_in": "r²SCAN+rVV10", "starting_structure": "a measured one from the Crystallography Open Database", "before_relaxation": {"space_group": "I4/mmm", "cell": {"a": 3.54, "c": 7.22}, "sites": [["V", "2a", 0, 0, 0], ["Ni", "2b", 0, 0, 0.5], ["Ni", "4d", 0, 0.5, 0.25]]}}, "values": {"volume_Å3_per_atom": 10.76, "density_g_per_cm3": 8.76, "formation_energy_eV_per_atom": -0.228, "cohesive_energy_eV_per_atom": 5.14, "band_gap_eV": 0.0, "magnetic_order": "none"}, "measured": ["Measured at an unlisted temperature: a = 3.540 Å and c = 7.220 Å (High Temp. Alloys: Theory Des., Conf. Proc., page 115, 1984; COD 1537762). The relaxed volume is 4.9% smaller."], "notes_on_the_results": {"notes": ["Relaxed VNi₃: space group I4/mmm, 4 atoms in the primitive cell, 10.76 Å³ per atom, 8.76 g/cm³", "Neighbours: V has 12 Ni (4 at 2.46 and 8 at 2.49 Å) [cuboctahedron]. Ni1 has 4 V at 2.46 Å and 8 Ni at 2.49 Å [cuboctahedron]. Ni2 has 8 Ni (4 at 2.46 and 4 at 2.49 Å) and 4 V at 2.49 Å [cuboctahedron]. The shortest V–V distance is 3.48 Å.", "Formation energy: −0.228 eV per atom, from bcc V (space group Im-3m) and ferromagnetic fcc Ni (space group Fm-3m).", "Cohesive energy: 5.14 eV per atom, from free atoms. The elements' own are V 4.93, Ni 4.91. The calculated values leave out spin–orbit coupling, which lowers the cohesive energy of this crystal by 0.07 eV per atom, to 5.07. That estimate has only the changes in the elements' own cohesive energies.", "Magnetism: no moments. No lower state came from starting with parallel or opposed spins.", "Band gap (r²SCAN+rVV10): none, so it is a metal. The density of states at the Fermi level, averaged over about 0.1 eV, is 0.55 per eV per atom."]}, "run_times": {"this_calculation": ["r²SCAN+rVV10 single point, 9 runs: from 4 s (4 atoms, 800 k-points, light settings) to 11 s (8 atoms, 432 k-points, spin-polarised, light settings) on 4 vCPUs (AMD EPYC), summing to 52 s.", "r²SCAN+rVV10 single point (8 atoms, 500 k-points, spin-polarised, light settings): 18 s on 16 vCPUs (Intel Xeon).", "r²SCAN+rVV10 relaxation (4 atoms, 864 k-points, 6 steps): 7 s on 4 vCPUs (AMD EPYC).", "r²SCAN+rVV10 relaxation (4 atoms, 4,800 k-points, 7 steps): 14 s on 16 vCPUs (Intel Xeon).", "r²SCAN+rVV10 single point with band energies (4 atoms, 1,024 k-points, bands at 399 k-points): 8 s on 4 vCPUs (AMD EPYC).", "Together these used 13 vCPU-minutes."]}}